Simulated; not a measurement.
{"subject": "Diffusion of one W adatom on Cu(100) with Au in a quarter of its top layer", "series": ["Adatoms on Cu(100) with Au in a quarter of its top layer, in which the adatom changes", "W adatoms on Cu(100), with a solute in a quarter of its top layer, in which the solute changes"], "substrate": "The cell has Au₄Cu₇₆ and one adatom, in 10.07 × 10.07 Å at 90°, and is 22.6 Å high. It was cut from the fcc crystal (a = 3.561 Å in r²SCAN+rVV10), with close-packed rows along x, and its lowest 32 atoms are held. The added element's arrangement is a chosen model, p(2×2), and wasn't compared with others, such as mixed, clustered or misfitted ones. The clean slab was relaxed in each semilocal method, also from one random shake, which found nothing lower by over 0.02 eV. No other reconstruction was tried, whatever the real face does.", "method": {"r²SCAN+rVV10": "Plane-wave PAW in the DFT code, with a cutoff of 450 eV (the middle of a smooth one), 3 × 3 k-points centred on Γ, Gaussian smearing of 0.15 eV extrapolated to zero, and a dipole correction. Spin is collinear, with a free moment. Each site and saddle is converged to 0.03 eV/Å on DFT's own forces, and each saddle's DFT curvature along its path is negative or nearly zero, unless a doubt says otherwise. Forces had an SCF tolerance of 1e-6 eV an atom, which is looser than the default. Each energy had the default, and the program's search for lower electronic states.", "PBEsol": "Converged in the same way at its own lattice constant (+0.1%), with a cutoff of 420 eV. r²SCAN+rVV10's points didn't give its barriers, so it had a search of its own, from those paths.", "RPBE": "Converged in the same way at its own lattice constant (+3.2%), with a cutoff of 420 eV. r²SCAN+rVV10's points didn't give its barriers, so it had a search of its own, from those paths.", "search": "The learned potential PET-MAD-S v1.6.0 and then PET-OMat-S v1.0.0, corrected to this case's 71 r²SCAN+rVV10 points, proposed the structures. From 9 unlike places it found 4 sites and traced 70 paths between sites, and 6 exchanges with one surface atom, of which DFT followed the lowest if it came within about 0.6 eV of the hops. Every energy here is DFT's, but which sites a saddle joins, and the stability of each point in other directions, rest on that corrected potential.", "left_out": "The energies have no zero-point or thermal part, and no spin–orbit coupling. The cell is neutral, and the surface has no defects but those named."}, "known_errors": ["No measurement on a strained, capped, alloyed or partly covered metal was compared. Against 87 measured barriers on flat faces, mostly of metals, r²SCAN+rVV10's median error is 26% (0.08 eV), more often too high than too low, which misses our mark of 20%. Between cases that share an adatom or a substrate and differ by over 0.1 eV, it has the right order in 169 of 186 pairs, with a mean error of 47% of the mean difference. The measurements have errors too, and those of different laboratories sometimes differ severalfold. On the 67 that all three have, the median errors are 25% in r²SCAN+rVV10, 26% in PBEsol and 19% in RPBE.", "Against 26 measured adsorption energies of metal atoms, nearly all on metals, r²SCAN+rVV10's median error is 26% (0.53 eV; always guessing the measured median gives 15%), and it binds too strongly in 21. That misses our mark of 10%.", "A harder search from other starts, begun on another potential, was made for 24 random cases of this sort. It changed none of 31 barriers by over 0.03 eV, and 2 more had a value in only one of the searches. Rearranged structures are only met by chance, and it met one over 0.1 eV below the usual search's lowest in 1 of those cases. In one its lowest site was 1.6 eV (20%) higher.", "In 15 random cases on flat metals, two more layers with a finer k-mesh and more vacuum changed barriers by a mean of 0.01 eV (2% of their mean size) and at most 0.03 eV, and adsorption energies by a mean of 0.04 eV (1% or less of their mean size) and at most 0.14 eV. In 1 case the larger cell gave no barrier. In one more the two cells' lowest sites were unlike structures, 2.8 eV apart.", "In 11 random cases on flat metals, a wider cell changed barriers by a mean of 0.01 eV (3% of their mean size) and at most 0.07 eV, and adsorption energies by a mean of 0.04 eV (1% of their mean size) and at most 0.11 eV. In one more the two cells' lowest sites were unlike structures, 1.1 eV apart."], "meanings": "An adsorption energy is from the clean slab and the free atom, and is negative where the atom binds. A barrier for hopping is the highest saddle on the lowest route that was found from the adatom's lowest site to a copy of it, less that site's energy. A structure counts as rearranged, and not as a site, if an atom of the slab has left its place, or if the adatom lies over 2 Å below where it would touch the slab from above (by covalent radii).", "doubts": ["Some of these results are doubtful; see the notes after them."], "energies_eV": {"adsorption energy in the rearranged structure": {"r²SCAN+rVV10": -5.064}}, "not_found": ["The barrier for hopping in the easiest direction isn't given in r²SCAN+rVV10, as r²SCAN+rVV10's lowest route slides a whole endless row of the surface, which only so small a cell allows. That route's top lies 0.50 eV above the site.", "The barrier for hopping in the easiest direction isn't given in PBEsol, as PBEsol's lowest route slides a whole endless row of the surface, which only so small a cell allows. That route's top lies 0.68 eV above the site.", "The barrier for hopping in the easiest direction isn't given in RPBE, as RPBE's lowest route slides a whole endless row of the surface, which only so small a cell allows. That route's top lies 0.52 eV above the site.", "The barrier for exchange with a surface atom isn't given in r²SCAN+rVV10, as r²SCAN+rVV10's lowest route slides a whole endless row of the surface, which only so small a cell allows. That route's top lies 0.23 eV above the site.", "The barrier for exchange with a surface atom isn't given in PBEsol, as PBEsol's lowest route slides a whole endless row of the surface, which only so small a cell allows. That route's top lies 0.11 eV above the site.", "The barrier for exchange with a surface atom isn't given in RPBE, as RPBE's lowest route slides a whole endless row of the surface, which only so small a cell allows. That route's top lies 0.13 eV above the site.", "The adsorption energy isn't given in r²SCAN+rVV10, PBEsol and RPBE, as a structure that it uses has a whole endless row of the surface slid along, which only so small a cell allows.", "The energy after an exchange from the adatom's lowest site isn't given in r²SCAN+rVV10, as a structure that it uses has a whole endless row of the surface slid along, which only so small a cell allows."], "sites_and_saddles_in_r²SCAN+rVV10": {"lowest site": {"nearest_neighbours_A": "1 Cu at 2.47, 1 Cu at 2.53, 1 Cu at 2.57, 1 Au at 2.64", "height_over_the_clean_slab's_outermost_atom_A": 1.54, "most_displaced_atom_of_the_slab": "Cu, by 1.32 Å, with its neighbours 1 Cu at 2.44, 1 Cu at 2.47, 1 Au at 2.52, 1 Au at 2.53, 1 Cu at 2.62, 1 Cu at 2.64, 1 Cu at 2.66, 1 Cu at 2.67 Å", "adatom's_Bader_charge_e": 0.41, "adatom's_Hirshfeld_moment_muB": 3.34, "cell's_moment_muB": 4.2, "change_in_the_work_function_eV": -0.3, "atoms_around_the_adatom_A": "W 0.00 0.00 0.00; Cu 1.21 1.22 -1.77; Cu -1.42 1.20 -1.72; Cu 1.13 -1.59 -1.67; Au -1.44 -1.66 -1.45; Cu -0.12 -0.26 -3.46; Au -0.10 3.49 -1.28"}, "saddle of the hop, whose barrier isn't given": {"energy_over_the_lowest_site_eV": 0.501, "nearest_neighbours_A": "1 Cu at 2.41, 1 Cu at 2.62, 1 Au at 2.64", "height_over_the_clean_slab's_outermost_atom_A": 1.81, "most_displaced_atom_of_the_slab": "Au, by 1.51 Å, with its neighbours 1 Cu at 2.49, 1 Cu at 2.57, 1 Cu at 2.60, 1 Cu at 2.61, 1 W at 2.64, 1 Cu at 2.67, 1 Cu at 2.71, 1 Cu at 2.72 Å", "adatom's_Bader_charge_e": 0.36, "adatom's_Hirshfeld_moment_muB": 3.66, "cell's_moment_muB": 4.3, "change_in_the_work_function_eV": -0.39, "adatom's_rough_share_of_the_motion_along_the_path": 0.53, "atoms_around_the_adatom_A": "W 0.00 0.00 0.00; Cu -0.21 -0.93 -2.21; Cu -1.27 1.54 -1.70; Au 1.29 1.73 -1.52; Cu 2.28 -0.75 -1.94; Cu -2.64 -0.79 -1.97; Au -0.17 -3.51 -1.81; Cu 1.07 0.35 -3.86; Cu -1.47 0.33 -3.88"}, "saddle of the exchange, whose barrier isn't given": {"energy_over_the_lowest_site_eV": 0.231, "nearest_neighbours_A": "1 Cu at 2.28, 1 Cu at 2.34, 1 Au at 2.72", "height_over_the_clean_slab's_outermost_atom_A": 0.68, "most_displaced_atom_of_the_slab": "Cu, by 1.42 Å, with its neighbours 2 Cu at 2.32, 1 Au at 2.45, 1 Cu at 2.54, 1 Cu at 2.56, 1 Cu at 2.58, 1 Cu at 2.64, 1 Au at 2.76 Å", "adatom's_Bader_charge_e": 0.59, "adatom's_Hirshfeld_moment_muB": 2.34, "cell's_moment_muB": 3.0, "change_in_the_work_function_eV": -0.01, "adatom's_rough_share_of_the_motion_along_the_path": 0.25, "atoms_around_the_adatom_A": "W 0.00 0.00 0.00; Cu -2.00 0.05 -1.10; Cu 2.30 -0.23 -0.40; Au 1.27 2.34 -0.59; Au 1.13 -2.49 -0.59; Cu -0.14 -1.21 -2.54; Cu -0.12 1.22 -2.55; Cu -1.45 2.47 -0.80; Cu -1.52 -2.44 -0.81; Cu 2.54 1.23 -2.57; Cu 2.47 -1.25 -2.63; Cu -3.80 1.42 -0.59; Cu -2.65 -1.32 -2.83; Cu -2.63 1.38 -2.85; Au -3.88 -1.33 -0.36"}, "end of the exchange": {"energy_over_the_lowest_site_eV": -1.63, "nearest_neighbours_A": "1 Cu at 2.49, 1 Cu at 2.53, 1 Cu at 2.55, 1 Cu at 2.56, 2 Cu at 2.59, 1 Cu at 2.60, 1 Cu at 2.66, 1 Au at 2.72, 1 Au at 2.77", "height_over_the_clean_slab's_outermost_atom_A": -0.15, "most_displaced_atom_of_the_slab": "Cu, by 2.48 Å, with its neighbours 1 Cu at 2.40, 1 Cu at 2.47, 1 W at 2.49, 1 Au at 2.57 Å", "place": "in the place of the atom that it pushed out", "adatom's_Bader_charge_e": 0.69, "adatom's_Hirshfeld_moment_muB": 0.0, "change_in_the_work_function_eV": -0.11, "atoms_around_the_adatom_A": "W 0.00 0.00 0.00; Cu 1.43 -1.17 1.67; Cu -2.53 0.05 -0.05; Cu 1.27 1.13 -1.91; Cu -1.26 1.14 -1.92; Cu 1.26 -1.37 -1.80; Cu -1.27 -1.38 -1.79; Cu 2.59 0.08 -0.02; Cu -1.28 2.31 0.28; Au 1.25 2.37 0.45; Au -0.04 -2.76 0.27; Cu -2.53 -2.57 -0.02; Cu 2.51 -2.62 -0.01; Cu 0.00 -0.16 -3.63"}, "other site 1": {"energy_over_the_lowest_site_eV": 0.007, "nearest_neighbours_A": "1 Cu at 2.46, 1 Cu at 2.54, 1 Cu at 2.55, 1 Au at 2.63", "height_over_the_clean_slab's_outermost_atom_A": 1.55, "most_displaced_atom_of_the_slab": "Cu, by 1.30 Å, with its neighbours 1 Cu at 2.47, 1 Cu at 2.48, 2 Au at 2.53, 2 Cu at 2.62, 1 Cu at 2.64, 1 Cu at 2.70 Å", "adatom's_Bader_charge_e": 0.4, "adatom's_Hirshfeld_moment_muB": 3.33, "cell's_moment_muB": 4.15, "change_in_the_work_function_eV": -0.31, "atoms_around_the_adatom_A": "W 0.00 0.00 0.00; Cu 1.27 1.15 -1.77; Cu 1.24 -1.41 -1.71; Cu -1.56 1.10 -1.69; Au -1.61 -1.47 -1.47; Cu -0.21 -0.15 -3.46; Cu 3.52 -0.16 -1.45; Au -1.47 3.61 -1.55; Cu -0.19 2.35 -3.48"}, "other site 2": {"energy_over_the_lowest_site_eV": 0.205, "nearest_neighbours_A": "1 Cu at 2.38, 1 Cu at 2.47, 1 Cu at 2.48", "height_over_the_clean_slab's_outermost_atom_A": 1.5, "most_displaced_atom_of_the_slab": "Au, by 1.33 Å, with its neighbours 1 Cu at 2.52, 1 Cu at 2.63, 1 Cu at 2.64, 1 Cu at 2.67, 2 Cu at 2.71, 1 Cu at 2.78, 1 W at 2.92 Å", "adatom's_Bader_charge_e": 0.47, "adatom's_Hirshfeld_moment_muB": 2.96, "cell's_moment_muB": 3.54, "change_in_the_work_function_eV": -0.25, "atoms_around_the_adatom_A": "W 0.00 0.00 0.00; Cu -0.08 1.90 -1.42; Cu -1.26 -1.25 -1.73; Cu 1.32 -1.22 -1.71; Au 2.37 1.18 -1.17; Au -2.46 1.11 -1.13; Cu 0.05 0.11 -3.43"}, "rearranged structure": {"energy_over_the_lowest_site_eV": -1.599, "nearest_neighbours_A": "1 Cu at 2.48, 2 Cu at 2.55, 1 Cu at 2.57, 1 Au at 2.59, 1 Cu at 2.59, 1 Cu at 2.62, 1 Au at 2.63, 1 Cu at 2.63", "height_over_the_clean_slab's_outermost_atom_A": -0.08, "most_displaced_atom_of_the_slab": "Au, by 4.27 Å, with its neighbours 1 Cu at 2.58, 1 W at 2.59, 2 Cu at 2.62 Å", "adatom's_Bader_charge_e": 0.75, "adatom's_Hirshfeld_moment_muB": 1.09, "cell's_moment_muB": 1.7, "change_in_the_work_function_eV": -0.07, "atoms_around_the_adatom_A": "W 0.00 0.00 0.00; Cu 0.05 2.48 -0.15; Cu -2.54 -0.03 -0.10; Cu 0.06 -2.55 -0.08; Cu -1.22 1.22 -1.91; Au -1.30 -1.33 1.80; Cu -1.21 -1.29 -1.89; Cu 1.29 -1.30 -1.88; Au 2.62 -0.05 0.11; Cu 1.31 1.23 -1.91; Cu -2.44 2.45 -0.13; Cu 2.55 2.52 -0.12; Cu -2.51 -2.58 -0.11; Cu 2.56 -2.61 -0.11; Cu 0.05 -0.04 -3.69"}}, "in_the_other_searches": {"PBEsol": {"lowest site": {"nearest_neighbours_A": "1 Cu at 2.37, 1 Cu at 2.42, 1 Cu at 2.43, 1 Au at 2.53", "size_of_the_adatom's_moment_muB": 1.55}, "saddle of the easiest hop": {"nearest_neighbours_A": "1 Cu at 2.32, 1 Cu at 2.47, 1 Cu at 2.65", "size_of_the_adatom's_moment_muB": 2.85}}, "RPBE": {"lowest site": {"nearest_neighbours_A": "1 Cu at 2.50, 1 Cu at 2.55, 1 Cu at 2.58, 1 Au at 2.65", "size_of_the_adatom's_moment_muB": 3.04}, "saddle of the easiest hop": {"nearest_neighbours_A": "1 Cu at 2.49, 1 Cu at 2.50, 1 Cu at 2.73", "size_of_the_adatom's_moment_muB": 3.68}}}, "clean_surface": {"work_function_eV": {"r²SCAN+rVV10": 4.79, "PBEsol": 4.83, "RPBE": 4.5}, "top_layer's_d_band_centre_from_the_Fermi_level_eV": {"r²SCAN+rVV10": {"Au": -4.26, "Cu": -2.52}}}, "free_atom": {"moment_muB": {"r²SCAN+rVV10": 6.0, "PBEsol": 6.0, "RPBE": 6.0}, "note": "Each is that method's lowest state, while the real atom has 4 unpaired electrons (by ASE's table)."}, "notes_on_the_results": {"doubts": ["r²SCAN+rVV10 converged on a lower minimum than the one given, which the search's last paths don't include, so it may have missed a lower site.", "RPBE converged on a lower minimum than the one given, which the search's last paths don't include, so it may have missed a lower site.", "The search met a structure in which the atom has gone beneath the surface, or displaced or reacted with its atoms, and which is 1.60 eV lower in r²SCAN+rVV10, 1.83 eV lower in PBEsol and 1.86 eV lower in RPBE. So any barriers are those of a metastable adatom, and the barrier to that structure, which wasn't calculated, may be lower.", "In r²SCAN+rVV10 and PBEsol a path between sites that is lower than the hop leads down into a rearranged structure, on the corrected potential. It wasn't counted as a hop, so the atom may well sink or react before it hops, and no rates are given.", "At the lowest site one of the slab's atoms has moved by 1.3 Å, so the adatom is partly embedded or the surface has buckled under it.", "The methods give the adatom unlike spins at its lowest site, with 3.3 μB in r²SCAN+rVV10, 1.6 μB in PBEsol and 3.0 μB in RPBE."]}, "run_times": ["r²SCAN+rVV10 relaxation of a bulk metal in the DFT code (1 atoms): 8 s on 8 vCPUs (AMD EPYC).", "r²SCAN+rVV10 relaxation of a clean slab (80 atoms): 375 s on 16 vCPUs (AMD EPYC).", "search for sites and paths on the learned potential PET-MAD-S v1.6.0 (81 atoms): 509 s on 8 vCPUs (AMD EPYC).", "r²SCAN+rVV10 single points that steer the search in the DFT code, 17 runs (81 atoms): 180 to 387 s each on 16 vCPUs (AMD EPYC, AMD EPYC 9755, Intel Xeon, Intel Xeon 6975P-C).", "search for sites and paths on the learned potential PET-OMat-S v1.0.0, corrected to the DFT points so far (81 atoms): 3,450 s on 8 vCPUs (AMD EPYC).", "search for sites and paths on the learned potential PET-OMat-S v1.0.0, corrected to the DFT points so far, 28 runs (81 atoms): 396 to 2,044 s each on 16 vCPUs (AMD EPYC, Intel Xeon).", "r²SCAN+rVV10 points that settle a minimum, and its search for lower states, in the DFT code, 5 runs (81 atoms): 463 to 1,102 s each on 16 vCPUs (AMD EPYC, Intel Xeon).", "r²SCAN+rVV10 points that settle a saddle, and its search for lower states, in the DFT code, 5 runs (81 atoms): 695 to 1,053 s each on 16 vCPUs (AMD EPYC, Intel Xeon).", "r²SCAN+rVV10 single point of a clean slab, with the search for lower states, in the DFT code (80 atoms): 609 s on 16 vCPUs (AMD EPYC).", "r²SCAN+rVV10 states of a free atom in the DFT code (1 atoms): 31 s on 8 vCPUs (AMD EPYC).", "r²SCAN+rVV10 single points for the adatom's vibrations in the DFT code, 2 runs (81 atoms): 675 to 1,952 s each on 16 vCPUs (Intel Xeon).", "PBEsol relaxation of a bulk metal in the DFT code (1 atoms): 7 s on 8 vCPUs (AMD EPYC).", "PBEsol relaxation of a clean slab, 2 runs (80 atoms): 21 to 342 s each on 16 vCPUs (AMD EPYC, Intel Xeon).", "PBEsol single point of a clean slab, with the search for lower states, in the DFT code (80 atoms): 307 s on 16 vCPUs (AMD EPYC).", "PBEsol states of a free atom in the DFT code (1 atoms): 13 s on 8 vCPUs (AMD EPYC).", "PBEsol points that settle a minimum, and its search for lower states, in the DFT code, 8 runs (81 atoms): 295 to 902 s each on 16 vCPUs (AMD EPYC, Intel Xeon).", "PBEsol points that settle a saddle, and its search for lower states, in the DFT code, 7 runs (81 atoms): 306 to 945 s each on 16 vCPUs (AMD EPYC, Intel Xeon).", "PBEsol single points that steer the search in the DFT code, 12 runs (81 atoms): 87 to 416 s each on 16 vCPUs (AMD EPYC, Intel Xeon).", "PBEsol single points that steer the search in the DFT code, 4 runs (81 atoms): 12 to 18 s each on one H100.", "PBEsol points that settle a saddle, and its search for lower states, in the DFT code, 3 runs (81 atoms): 40 to 114 s each on one H100.", "RPBE relaxation of a bulk metal in the DFT code (1 atoms): 6 s on 8 vCPUs (AMD EPYC).", "RPBE relaxation of a clean slab, 2 runs (80 atoms): 36 to 326 s each on 16 vCPUs (AMD EPYC).", "RPBE single point of a clean slab, with the search for lower states, in the DFT code (80 atoms): 225 s on 16 vCPUs (AMD EPYC).", "RPBE states of a free atom in the DFT code (1 atoms): 13 s on 8 vCPUs (AMD EPYC).", "RPBE points that settle a minimum, and its search for lower states, in the DFT code, 6 runs (81 atoms): 220 to 755 s each on 16 vCPUs (AMD EPYC, Intel Xeon).", "RPBE points that settle a saddle, and its search for lower states, in the DFT code, 6 runs (81 atoms): 271 to 1,221 s each on 16 vCPUs (AMD EPYC, Intel Xeon).", "RPBE single points that steer the search in the DFT code, 17 runs (81 atoms): 51 to 373 s each on 16 vCPUs (AMD EPYC, Intel Xeon, Intel Xeon 6975P-C).", "RPBE points that settle a minimum, and its search for lower states, in the DFT code (81 atoms): 44 s on one H100.", "r²SCAN+rVV10 single points that steer the search in the DFT code (81 atoms): 24 s on one H100.", "r²SCAN+rVV10 points that settle a minimum, and its search for lower states, in the DFT code (81 atoms): 98 s on one H100.", "r²SCAN+rVV10 points that settle a saddle, and its search for lower states, in the DFT code (81 atoms): 38 s on one H100."]}